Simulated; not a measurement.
{"formula": "NpB2O6", "space_group": "C2", "property": "effective masses", "method": {"name": "r²SCAN+rVV10 without spin–orbit coupling or phonons, as the bare bands' conductivity masses, averaged over each edge's carriers at 300 K", "program": "The DFT code and BoltzTraP2 26.3.1"}, "notes": ["A carrier's mass is the harmonic mean over directions.", "The distance to the next band is the least at one k-point, among the states within 0.1 eV of the edge.", "The masses are averaged over magnetic domains.", "The moments are held in their order, which a real crystal may have lost at 300 K. Another order, even of nearly the same energy, can halve or double a heavy mass.", "Values are capped at 50 mₑ. A heavier mass is only rough, and the interpolation's noise can make it far too light.", "In reality an actinide's 5f bands are much changed by spin–orbit coupling and by correlation, which are left out, so the figures for any edge that is made of them are only a rough guide.", "The remaining notes are on the crystal's structure and ground state.", "A partly filled 5f shell has several states in r²SCAN, and a calculation can end in one that is up to 0.1 eV per atom above the lowest, with another gap and another ranking of the magnetic orders.", "The ground state's moments on neptunium are the spins alone, without the orbital moments that spin–orbit coupling brings. The real moments on neptunium, and their order, may be quite different, or they may vanish.", "r²SCAN puts the filled 5f levels of neptunium too high and the empty ones too low, so the real gap may be much wider than r²SCAN's, as it was by 1.5 to 2 eV in our tests of three dioxides.", "With spin–orbit coupling a gap in r²SCAN+rVV10 is usually too narrow, so it needn't be nearer the real one than the gap without.", "r²SCAN+rVV10 can choose the wrong magnetic order, or give one to a crystal that really has none."], "caution": "Some of these results are doubtful; see the notes after them.", "values": {"electron_mass_mₑ": "over 50", "electron_masses_by_direction_mₑ": {"along b": 42, "at 26° from [101]": "over 50", "at 8° from [10−1]": "over 50"}, "electron_mass_within_layers_mₑ": "over 50", "electron_density_of_states_mass_mₑ": 37, "effective_density_of_conduction_states_at_300_K_per_cm3": 5.5e+21, "distance_to_the_next_conduction_band_of_its_spin_eV": 0.35, "hole_mass_mₑ": "over 50", "hole_masses_by_direction_mₑ": {"at 27° from [101]": 29, "along b": "over 50", "at 8° from [10−1]": "over 50"}, "hole_mass_within_layers_mₑ": "over 50", "hole_density_of_states_mass_mₑ": 28, "effective_density_of_valence_states_at_300_K_per_cm3": 3.7e+21, "distance_to_the_next_valence_band_of_its_spin_eV": 1.06}, "structure": {"cell": {"a": 10.246, "b": 4.152, "c": 5.551, "beta": 108.33}, "sites": [["Np", "2a", 0, 0, 0], ["B", "4c", 0.1988, 0.5941, 0.3988], ["O", "4c", 0.0946, 0.4833, 0.2076], ["O", "4c", 0.1134, 0.9952, 0.821], ["O", "4c", 0.2148, 0.9251, 0.4009]], "relaxed_in": "r²SCAN+rVV10", "starting_structure": "a guess, made by putting other elements into another crystal's structure, and relaxing or resizing it with learned potentials"}, "ground_state": {"method": "r²SCAN+rVV10", "program": "dft", "energy_above_hull_meV_per_atom": 0, "magnetic_order": "antiferromagnetic", "kind_of_order_is_decided_in_this_method": false}, "notes_on_the_results": {"notes": ["Electrons: 41.7 mₑ along b, 880 at 26° from [101] and 20000 at 8° from [10−1], with a harmonic mean of 120. Within the layers the mass runs from 41.7 mₑ along b to 880 at 26° from [101], with a harmonic mean of 80, or 45.5 with the heavier counted as 50. Their density-of-states mass, with all bands and valleys, is 36.6 mₑ. At the edge's own wavevector, the next band of its spin lies 0.36 eV higher. Among the states within 0.1 eV of the edge, that vertical distance falls to about 0.35 eV.", "Holes: 29.3 mₑ at 27° from [101], 210 along b and 980 at 8° from [10−1], with a harmonic mean of 75. Within the layers the mass runs from 29.3 mₑ at 26° from [101] to 210 along b, with a harmonic mean of 51, or 36.9 with the heavier counted as 50. Their density-of-states mass, with all bands and valleys, is 28.0 mₑ. At the edge's own wavevector, the next band of its spin lies 1.15 eV lower. Among the states within 0.1 eV of the edge, that vertical distance falls to about 1.06 eV.", "The gap of these bands, 1.10 eV, is well under HSE06's, 3.64, so their edges may be other states than the real ones, or have other shapes.", "The magnetic cell is twice as large as the crystal's primitive cell. That folds the bands, so the next band can be the same one, brought from another wavevector.", "The remaining notes are on the crystal's structure and ground state.", "The magnetic order is undecided, since the lowest states are too close to rank with confidence.", "The gap depends on the order: in r²SCAN+rVV10 and on the same k-points, another state, with a net moment of 1.0 μB per formula unit, has a gap that is 0.12 eV narrower."], "on_the_method": {"known_error": "We have no test on magnets or on bands as narrow as its electrons' and holes', whose masses depend strongly on the functional, and whose real carriers often hop as small polarons."}}, "run_times": {"this_property": ["r²SCAN+rVV10 single point with band energies, 5 runs (18 atoms, 192 k-points, spin-polarised): from 69 s (bands at 1 k-point) to 2.4 min (bands at 320 k-points) on 16 vCPUs, summing to 8.1 min.", "BoltzTraP2, band interpolation and Boltzmann transport (18 atoms, 8 bands, 141 irreducible k-points): 6 s on 4 vCPUs (AMD EPYC).", "Together these used 2.2 vCPU-hours."]}}